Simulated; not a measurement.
{"material": "amorphous C₆₁B₃₉ at 2.455 g/cm³", "family": "covalent amorphous films", "design": {"base": "B", "second": "C", "second_percent": 61, "third": null, "third_percent": 0, "fourth": null, "fourth_percent": 0, "packing": 81}, "nominal_atomic_percent": {"B": 39.0, "C": 61.0}, "method": "One cell of this glass, which learned potentials quenched from the melt and DFT then relaxed. One cell's values scatter about the glass's. Springs hindered gas molecules from forming while it was hot, and where there is Si they also hinder any O from bonding to C or H. The density is an input. So fast a quench leaves far more dangling bonds than a real film has, and the composition may really crystallise or unmix. VASP then calculated the cells in r²SCAN+rVV10 at one k-point, without spin. A cell counts as relaxed if no force is over 0.15 eV/Å. A learned potential proposes how the ions follow a strain or a field, and directions in which it slides are pinned. That can leave one cell's modulus a fifth too high. The moduli are Voigt's averages, an upper bound. Neighbours are counted within 0.4 Å of the sum of their covalent radii but not across four-membered rings, and their means are over the atoms other than hydrogen. The mean bond length averages each kind of bond's median, and leaves out bonds to hydrogen. The formation energy is from the elements' crystals and molecules, whose runs had their own cutoff and k-meshes, with no correction. The electrons' responses are plain r²SCAN's. The spectrum is of independent electrons on a finer mesh, with the empty bands raised by HSE06's shift. The index is at 633 nm, from ε∞ in a finite field, with that spectrum's dispersion. A defect's absorption can pull a cell's index below √ε∞.", "check_against_measurements": {"summary": "Against measurements on deposited films, at their measured densities, this method's mean error, and its root-mean-square error in a change, were: Young's modulus 15% high and 31% (9 cases, and 4 with no value); index 31% high and 76% (10 cases, and 7 with no value); dielectric constant κ 4% low and 23% (13 cases, and 1 with no value). Over amorphous materials of all sorts, they were 1% high and 2% for 50 bond lengths, and 1% high and 13% for 53 coordination numbers. The index did no better than predicting no change. No formation energy or thermal conductivity was compared.", "properties": {"Young's modulus": {"bar": "missed, with an error in a change of 31%, against a bar of 22% and 143% for predicting no change", "least_change_taken_as_resolved": "37%"}, "dielectric constant κ": {"bar": "missed, with an error in a change of 23%, against a bar of 15% and 40% for predicting no change", "least_change_taken_as_resolved": "27%"}, "mean bond length": {"bar": "missed, with an error in a change of 2.7% among films, against a bar of 2% and 22% for predicting no change", "least_change_taken_as_resolved": "4%"}, "mean coordination number": {"bar": "missed, with an error in a change of 13% (15% among films), against a bar of 10% and 69% for predicting no change", "least_change_taken_as_resolved": "17%"}}, "failed": {"refractive index": "an error in a change of 76%, against a bar of 3.5% and 18% for predicting no change"}}, "atoms_in_the_cell": {"B": 40, "C": 62}, "density_g_per_cm3": 2.455, "youngs_modulus_gpa": 316.55, "mean_coordination": 3.824, "mean_bond_length_angstrom": 1.58, "formation_energy_ev_per_atom": 0.462, "pressure_gpa": 1.945, "bulk_modulus_gpa": 216.65, "shear_modulus_gpa": 125.967, "failures": [], "structure_from_the_learned_potential": {"cubic_cell_side_angstrom": 9.268, "positions_angstrom": {"B": [[7.272, 7.833, 6.781], [1.354, 7.436, 7.758], [7.091, 2.393, 9.193], [5.627, 4.298, 1.118], [4.518, 2.295, 8.783], [5.707, 0.1, 0.01], [8.898, 4.984, 6.872], [7.514, 3.364, 3.994], [5.8, 8.941, 3.258], [7.284, 5.231, 4.638], [1.782, 0.006, 0.29], [8.036, 8.19, 5.224], [0.373, 1.65, 8.537], [6.075, 1.273, 6.67], [0.956, 2.282, 1.144], [5.187, 6.048, 6.91], [3.006, 6.368, 4.946], [8.38, 0.066, 0.647], [2.562, 4.062, 2.999], [1.892, 3.984, 8.563], [9.2, 8.741, 6.502], [8.202, 8.341, 2.706], [3.407, 2.397, 5.587], [0.81, 6.788, 3.702], [7.613, 3.613, 6.604], [7.866, 1.714, 6.75], [6.228, 8.3, 5.463], [0.9, 1.477, 5.986], [0.542, 6.96, 1.009], [3.817, 9.197, 1.701], [7.364, 6.799, 1.209], [4.798, 8.543, 7.873], [6.644, 1.182, 2.064], [1.445, 5.441, 5.038], [3.126, 5.971, 2.837], [7.352, 6.358, 8.33], [4.005, 4.692, 5.277], [4.535, 3.746, 7.342], [2.507, 9.217, 6.274], [3.418, 7.187, 0.05]], "C": [[6.052, 8.928, 7.01], [0.068, 2.12, 4.916], [2.059, 4.153, 7.024], [8.784, 4.175, 8.926], [1.355, 6.258, 2.208], [7.661, 3.729, 0.435], [2.821, 4.608, 0.456], [8.565, 7.404, 3.902], [7.661, 4.205, 1.811], [6.975, 1.393, 5.397], [5.349, 2.066, 2.133], [7.058, 0.192, 4.6], [2.084, 1.732, 3.902], [2.405, 8.184, 8.578], [5.427, 2.526, 7.432], [7.507, 5.16, 6.158], [4.963, 2.91, 0.944], [8.347, 3.345, 2.74], [1.626, 7.051, 5.058], [4.567, 2.591, 4.563], [6.291, 4.285, 3.876], [7.469, 5.691, 2.269], [9.227, 1.009, 7.132], [2.958, 2.424, 2.878], [4.433, 6.396, 5.628], [5.115, 3.836, 4.598], [0.218, 2.644, 2.499], [4.06, 0.805, 8.886], [5.337, 5.42, 0.127], [6.327, 4.709, 2.433], [4.296, 6.975, 2.517], [1.352, 8.01, 6.217], [6.759, 6.216, 6.958], [0.731, 2.103, 3.718], [3.305, 3.729, 6.413], [5.285, 7.236, 4.817], [5.181, 7.512, 3.45], [4.401, 2.009, 3.228], [3.774, 5.642, 9.137], [2.205, 5.02, 1.839], [6.217, 6.682, 0.191], [8.483, 7.887, 1.241], [4.154, 7.751, 1.274], [2.609, 2.171, 1.328], [3.448, 3.178, 0.571], [0.55, 6.55, 8.733], [3.322, 9.075, 7.715], [2.996, 0.803, 0.803], [7.926, 6.124, 3.605], [8.798, 5.57, 8.385], [7.965, 2.552, 5.224], [6.983, 0.893, 0.516], [6.925, 2.618, 7.654], [4.691, 0.637, 2.738], [2.383, 1.241, 5.331], [4.699, 5.138, 8.07], [7.29, 0.232, 3.118], [0.615, 3.202, 8.961], [5.302, 7.855, 0.128], [2.778, 5.005, 4.195], [0.996, 4.653, 6.288], [0.489, 0.775, 0.541]]}}, "structure_relaxed_by_dft": {"cubic_cell_side_angstrom": 9.268, "positions_angstrom": {"B": [[7.234, 7.84, 6.762], [1.279, 7.551, 7.754], [7.082, 2.35, 9.218], [5.531, 4.366, 1.216], [4.478, 2.34, 8.79], [5.668, 0.101, 0.037], [8.943, 5.112, 6.883], [7.5, 3.278, 3.976], [5.806, 8.903, 3.243], [7.398, 5.224, 4.653], [1.847, 0.007, 0.236], [7.991, 8.187, 5.237], [0.339, 1.659, 8.56], [6.077, 1.228, 6.71], [1.026, 2.042, 1.322], [5.178, 6.064, 6.918], [2.967, 6.424, 4.93], [8.373, 0.072, 0.646], [2.633, 4.091, 2.98], [1.861, 4.005, 8.529], [9.207, 8.763, 6.549], [8.228, 8.353, 2.734], [3.422, 2.459, 5.596], [0.639, 6.542, 3.708], [7.468, 3.555, 6.534], [7.857, 1.69, 6.806], [6.186, 8.297, 5.462], [0.889, 1.432, 6.004], [0.581, 6.983, 1.043], [3.851, 9.187, 1.724], [7.38, 6.807, 1.254], [4.791, 8.522, 7.879], [6.615, 1.169, 2.065], [1.415, 5.471, 4.996], [3.027, 6.046, 2.807], [7.303, 6.346, 8.358], [4.024, 4.763, 5.261], [4.53, 3.74, 7.335], [2.515, 0.01, 6.282], [3.436, 7.173, 0.019]], "C": [[6.036, 8.903, 6.999], [0.04, 1.995, 4.918], [2.044, 4.187, 7.005], [8.779, 4.227, 8.904], [1.411, 6.268, 2.204], [7.78, 3.664, 0.46], [2.804, 4.586, 0.418], [8.541, 7.452, 3.935], [7.719, 4.221, 1.8], [6.874, 1.384, 5.349], [5.351, 2.077, 2.153], [6.975, 0.195, 4.577], [2.081, 1.731, 3.894], [2.432, 8.181, 8.53], [5.421, 2.53, 7.405], [7.531, 5.091, 6.204], [4.979, 2.94, 0.984], [8.349, 3.298, 2.724], [1.592, 7.069, 5.092], [4.615, 2.616, 4.591], [6.351, 4.287, 3.884], [7.617, 5.669, 2.254], [9.206, 1.016, 7.189], [2.985, 2.438, 2.889], [4.404, 6.42, 5.653], [5.133, 3.895, 4.595], [0.214, 2.591, 2.5], [4.115, 0.815, 8.858], [5.361, 5.411, 0.141], [6.404, 4.725, 2.439], [4.239, 6.974, 2.506], [1.337, 8.076, 6.187], [6.775, 6.207, 6.964], [0.73, 2.046, 3.722], [3.3, 3.769, 6.397], [5.242, 7.244, 4.805], [5.17, 7.483, 3.433], [4.424, 2.013, 3.258], [3.771, 5.622, 9.099], [2.22, 4.982, 1.797], [6.231, 6.693, 0.23], [8.516, 7.922, 1.265], [4.132, 7.73, 1.25], [2.633, 2.149, 1.344], [3.436, 3.162, 0.513], [0.504, 6.649, 8.768], [3.344, 9.096, 7.669], [3.049, 0.779, 0.79], [8.191, 6.03, 3.635], [8.796, 5.62, 8.402], [7.944, 2.481, 5.24], [6.978, 0.878, 0.523], [6.914, 2.558, 7.681], [4.697, 0.611, 2.776], [2.407, 1.305, 5.354], [4.732, 5.129, 8.067], [7.298, 0.237, 3.106], [0.509, 3.246, 8.732], [5.291, 7.85, 0.1], [2.764, 5.049, 4.178], [1.008, 4.747, 6.282], [0.541, 0.774, 0.536]]}}, "run_times": ["melt and quenches on learned NEPs in LAMMPS, and an anneal on PET-MAD-S 1.6, 6 runs (98 to 102 atoms): 4,433 to 4,690 s each on 4 vCPUs (AMD EPYC).", "r²SCAN+rVV10 relaxation in VASP, 6 runs (98 to 102 atoms): 345 to 761 s each on 16 vCPUs (AMD EPYC, Intel Xeon).", "r²SCAN response to a field in VASP, 2 runs (98 to 102 atoms): 916 to 1,104 s each on 16 vCPUs (AMD EPYC).", "r²SCAN+rVV10 force constants in VASP, 2 runs (98 to 102 atoms): 448 to 621 s each on 16 vCPUs (AMD EPYC, Intel Xeon).", "r²SCAN+rVV10 elastic constants in VASP, 5 runs (98 to 102 atoms): 506 to 1,018 s each on 16 vCPUs (AMD EPYC).", "HSE06 levels in VASP, 4 runs (98 to 102 atoms): 45 to 81 s each on 16 vCPUs (AMD EPYC, Intel Xeon).", "r²SCAN optical spectrum in VASP, 4 runs (98 to 102 atoms): 149 to 247 s each on 16 vCPUs (Intel Xeon).", "r²SCAN response to a field in VASP, with no result, 2 runs: 3,179 to 3,628 s each on 16 vCPUs (AMD EPYC).", "r²SCAN+rVV10 elastic constants in VASP, with no result: 279 s on 16 vCPUs (AMD EPYC)."]}